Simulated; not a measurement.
{"formula": "Ga3O3(AsO4)", "space_group": "R3m", "property": "lattice thermal conductivity", "of": {"temperature_K": 300}, "method": {"name": "the phonons' Boltzmann equation with three-phonon, four-phonon and isotope scattering, and wave-like tunnelling between branches, on forces from r²SCAN", "program": "The DFT code, phono3py 4.13 and FourPhonon 1.3, with our own scripts for the force constants", "known_error": "In our test of r²SCAN near 300 K on 44 crystals that are bonded in three dimensions, it lay typically 13% above single crystals' measured values and 50% above polycrystals', and one in ten was off by a factor of 2."}, "notes": ["The crystal is taken as perfectly ordered, and any mixing of its elements on one kind of site, as in a solid solution, would usually lower the conductivity, and greatly if their masses differ widely.", "The conductivity is a mean over directions, for the perfect lattice as it is at 0 K, whether or not that survives to this temperature.", "The force constants were fitted to the forces in 128 randomly displaced supercells, with Born charges found by perturbation theory with r²SCAN.", "The strongest bonds set the cubic forces' share, which says little of a loosely held atom.", "The carriers' medians are weighted by the heat that each mode carries, and that of the free path needn't be the product of the other two. These medians follow whichever modes still carry the heat, so more scattering can raise them.", "Branches are counted from the lowest at each wavevector.", "The phonons' mesh has 1,029 wavevectors, and a listed mode's share of the heat is that of all its equivalent wavevectors together. The modes nearest Γ also stand for the longer waves that the mesh misses, so their shares, and those of the lowest frequencies, depend on the mesh. The four-phonon rates are sampled at random, so the lifetime and share of a mode that is scattered mostly that way can be far off.", "Tunnelling between branches is in the conductivity, and is left out of the shares of the heat and of the medians.", "An element's sites are numbered in the order in which the structure lists them.", "Wavevectors q are in the reciprocal axes of the conventional cell.", "The remaining notes are on the crystal's structure and ground state.", "The gap in r²SCAN is typically 20 to 30% too narrow, by our tests."], "caution": "Some of these results are doubtful; see the notes after them.", "values": {"conductivity_W_per_m_K": 4.9, "conductivity_by_axis_W_per_m_K": {"a": 4.8, "b": 4.8, "c": 5.1}, "isotopically_pure_conductivity_W_per_m_K": 4.9, "conductivity_in_100_nm_grains_W_per_m_K": 3.5, "conductivity_by_axis_within_one_100_nm_grain_W_per_m_K": {"a": 3.6, "b": 3.6, "c": 3.5}, "frequency_below_which_heat_is_carried_in_100_nm_grains_cm-1": {"50%": 81, "90%": 216}, "percent_of_heat_by_the_lowest_three_branches_in_100_nm_grains": 62, "lattice_thermal_diffusivity_mm2_per_s": 1.9, "isochoric_heat_capacity_MJ_per_m3_K": 2.6, "heat_carriers": {"median_free_path_nm": 30, "median_speed_km_per_s": 3.3, "median_lifetime_ps": 8.8, "percent_of_heat_capacity_that_carries_half_the_heat": 0.79}, "frequency_below_which_heat_is_carried_cm-1": {"50%": 68, "90%": 180}, "percent_of_heat_by_frequency_cm-1": {"0 to 50": 30, "50 to 100": 45, "100 to 150": 10, "150 to 200": 6, "200 to 250": 3, "250 to 300": 2, "over 300": 3}, "percent_of_heat_by_branch": {"1": 18, "2": 43, "3": 6, "4": 16, "5": 1, "6": 2, "7 to 33": 14}, "modes_that_carry_the_most_heat": [{"branch": 2, "at": "q = (1/7, 0, 0)", "equivalent_wavevectors": 6, "frequency_cm-1": 26, "speed_km_per_s": 3.8, "lifetime_ps": 52, "percent_of_heat": 5.3}, {"branch": 2, "at": "q = (0, 1/7, 1/7)", "equivalent_wavevectors": 6, "frequency_cm-1": 34, "speed_km_per_s": 3.5, "lifetime_ps": 53, "percent_of_heat": 4.3}, {"branch": 2, "at": "q = (1/7, 0, 1/7)", "equivalent_wavevectors": 6, "frequency_cm-1": 34, "speed_km_per_s": 3.3, "lifetime_ps": 55, "percent_of_heat": 4.1}, {"branch": 4, "at": "q = (0, 0, 1/7)", "equivalent_wavevectors": 2, "frequency_cm-1": 51, "speed_km_per_s": 7.2, "lifetime_ps": 26, "percent_of_heat": 3.7}, {"branch": 4, "at": "q = (0, 1/7, 1/7)", "equivalent_wavevectors": 6, "frequency_cm-1": 69, "speed_km_per_s": 6.6, "lifetime_ps": 12, "percent_of_heat": 3.6}, {"branch": 2, "at": "q = (1/7, 1/7, 1/7)", "equivalent_wavevectors": 12, "frequency_cm-1": 48, "speed_km_per_s": 3.4, "lifetime_ps": 24, "percent_of_heat": 3.0}, {"branch": 1, "at": "q = (1/7, 1/7, 0)", "equivalent_wavevectors": 6, "frequency_cm-1": 41, "speed_km_per_s": 3.4, "lifetime_ps": 36, "percent_of_heat": 2.3}, {"branch": 4, "at": "q = (1/7, 0, 1/7)", "equivalent_wavevectors": 6, "frequency_cm-1": 67, "speed_km_per_s": 6.6, "lifetime_ps": 8.1, "percent_of_heat": 2.3}], "heat_capacity_weighted_anharmonic_linewidth_percent_of_frequency": 3.3, "cubic_forces_at_classical_thermal_displacements_percent_of_harmonic": 15, "four_phonon_percent_of_heat_carrying_phonons_scattering": 22, "tunnelling_percent_of_conductivity": 9}, "structure": {"cell": {"a": 8.02, "c": 6.842}, "sites": [["Ga", "9b", 0.1281, 0.8719, 0], ["As", "3a", 0, 0, 0.5887], ["O", "3a", 0, 0, 0.8407], ["O", "9b", 0.2064, 0.7936, 0.7751], ["O", "9b", 0.2168, 0.7832, 0.2048]], "relaxed_in": "r²SCAN", "starting_structure": "a calculated one, made by putting other elements into a structure from the Materials Project or the Crystallography Open Database and relaxing it with the learned potential PET-OMat"}, "ground_state": {"method": "r²SCAN", "program": "dft", "energy_above_hull_meV_per_atom": 16, "magnetic_order": "none"}, "notes_on_the_results": {"notes": ["The conductivity would be 54% higher without four-phonon scattering, and unchanged in the relaxation-time approximation. The rise without four-phonon scattering is more than those collisions' share suggests, partly since it rests on modes with little other scattering, which are sampled coarsely.", "Our own correction for the longest sound waves, which phono3py's mesh samples poorly, gives 12% of the conductivity.", "The grains' walls are taken to scatter every phonon. The conductivity in grains includes 0.43 W/(m K) of tunnelling, which was calculated again with the walls' scattering added to the modes' widths. The values by axis within one grain include tunnelling.", "Tunnelling isn't calculated again for the mean values without four-phonon scattering and with one isotope of each element, but is held at 0.42 W/(m K).", "By the fitted force constants, the lowest optical mode at Γ is 34 cm⁻¹, moving the atoms mostly perpendicular to c, with 80% of its kinetic energy on O (74% on O3) and 20% on Ga; and the lowest mode of the waves that double the cell, at q = (1/2, 0, 1/2), is 65 cm⁻¹, moving the atoms mostly perpendicular to c, with 59% of its kinetic energy on O (52% on O3), 25% on As and 16% on Ga. Under 40 cm⁻¹ the fit can be off by tens of cm⁻¹, and can hide a weak instability. A mode can be low because its atoms are heavy, so these shares needn't show which atom is held most loosely.", "A separate calculation of its harmonic spectrum, by frozen waves, found no imaginary mode at its own wavevectors."]}, "run_times": {"this_property": ["Drawing of randomly displaced supercells: 3 s on 4 vCPUs (AMD EPYC).", "r²SCAN single point, 106 runs: from 5 s (33 atoms, 6 k-points) to 51 s (55 atoms, 6 k-points) on 4 vCPUs, summing to 29 min.", "r²SCAN single point, 26 runs (55 atoms): from 5 s to 17 s (both of those: 2×2×2 k-mesh) on 16 vCPUs, summing to 4.0 min.", "r²SCAN DFPT permittivity and Born charges with their ground state (11 atoms, 100 k-points, further k-points of its own for the field's response): 34 s on 4 vCPUs (Intel Xeon Platinum 8488C).", "phono3py and FourPhonon, phonon Boltzmann transport with three-phonon scattering and randomly sampled four-phonon processes, after a fit of force constants to given forces (11 atoms, 1,029 three-phonon q-points): 3.8 min on 16 vCPUs (AMD EPYC).", "Together these used 4.0 vCPU-hours."]}}